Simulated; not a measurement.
{"formula": "BaSrCdSbP", "space_group": "Cmc2_1", "property": "relaxed structure and formation energy", "method": {"name": "r²SCAN+rVV10", "program": "dft"}, "notes": ["A learned potential took the relaxation's first steps, and DFT finished it. No distortion of lower symmetry was looked for, except any that an order of spins or orbitals brings, so the crystal may be unstable against one.", "The values with spin–orbit coupling rest on a further run, with no atom moved. All the others leave it out.", "The hull is built from a list of measured and predicted phases of these elements, in the same method. Most of those were relaxed by a learned potential and then loosely by DFT, which in a few left the potential's cell as it was.", "Our list of phases has no other structure of this formula, so none was compared.", "Without spin–orbit coupling, a narrow gap in r²SCAN+rVV10 of a compound of Sb, Te, Hg or Tl can be too wide as well as too narrow."], "structure": {"cell": {"a": 4.592, "b": 17.256, "c": 7.998}, "sites": [["Ba", "4a", 0, 0.2209, 0], ["Sr", "4a", 0, 0.034, 0.3765], ["Cd", "4a", 0, 0.4073, 0.2124], ["Sb", "4a", 0, 0.4291, 0.5847], ["P", "4a", 0, 0.1621, 0.6253]], "relaxed_in": "r²SCAN+rVV10", "before_relaxation": {"source": "a calculated one from the Open Quantum Materials Database", "space_group": "Cmc2_1", "cell": {"a": 4.627, "b": 17.495, "c": 8.053}, "sites": [["Ba", "4a", 0, 0.2187, 0], ["Sr", "4a", 0, 0.0359, 0.376], ["Cd", "4a", 0, 0.4057, 0.2098], ["Sb", "4a", 0, 0.4311, 0.5819], ["P", "4a", 0, 0.1646, 0.6215]]}}, "values": {"formation_energy_eV_per_atom": -1.094, "energy_above_hull_meV_per_atom": 6, "cohesive_energy_eV_per_atom": 3.46, "band_gap_eV": 0.74, "gap_is_direct": true, "least_direct_gap_eV": 0.74, "density_g_per_cm3": 5.14, "volume_Å3_per_atom": 31.69, "magnetic_order": "none", "formation_energy_with_spin_orbit_eV_per_atom": -1.094, "band_gap_with_spin_orbit_eV": 0.7, "least_direct_gap_with_spin_orbit_eV": 0.7, "dimensions_of_bonding": 3, "is_polar": true, "nearest_neighbours_Å": {"Cd–P": 2.68, "Sr–P": 2.97, "Cd–Sb": 3.0, "Ba–P": 3.16}, "neighbours": {"Ba": "3 P (1 at 3.16 and 2 at 3.22 Å) and 2 Sb at 3.53 Å [BaP₃, with angles of 91 and 120°]", "Sr": "1 P at 2.97 Å, 4 Sb (2 at 3.33 and 2 at 3.36 Å) and 2 Cd at 3.43 Å", "Cd": "2 P at 2.68 Å (118° apart), 2 Sb at 3.00 Å and 2 Sr at 3.43 Å", "Sb": "2 Cd at 3.00 Å (117° apart), 4 Sr (2 at 3.33 and 2 at 3.36 Å) and 2 Ba at 3.53 Å", "P": "2 Cd at 2.68 Å (118° apart), 1 Sr at 2.97 Å and 3 Ba (1 at 3.16 and 2 at 3.22 Å)"}, "shortest_distances_of_other_pairs_Å": {"Ba–Cd": 3.64}, "lowest_mixture_of_other_formulas": [{"formula": "BaSrCdP2", "space_group": "Cmc2_1", "share_of_atoms": 0.5, "formation_energy_eV_per_atom": -1.12, "structure_is_by_analogy": true}, {"formula": "BaSrCdSb2", "space_group": "Cmc2_1", "share_of_atoms": 0.5, "formation_energy_eV_per_atom": -1.079, "structure_is_from": "OQMD"}], "energy_above_that_mixture_meV_per_atom": 6}, "notes_on_the_results": {"notes": ["Through its 3 P, Ba shares corners with 6 Ba (Ba–P–Ba 91 to 95°). That count leaves out Sr, Cd and Sb.", "The formation energy is relative to bcc Ba, fcc Sr (ferromagnetic in r²SCAN+rVV10, unlike the real metal; the moments lower that metal by about 8 meV per Sr atom), hcp Cd, rhombohedral Sb and black P (measured enthalpies usually start from red P or else from white P, which lies higher).", "No moments survive from a start with parallel spins.", "The band gap is direct, at Γ."], "on_the_method": {"known_error": "On compounds with a large volume per atom in our tests, it missed measured formation enthalpies by 0.06 eV per atom and volumes by 1.7% on average. Its competing phases and elements may have used any of our builds. Put on one zero, their energies agreed within 0.13 meV per atom in nine of ten, but about one magnetic run in fifty ended in another state."}}, "run_times": {"relaxation_and_ground_state": ["The learned potential PET-MAD, first guess at the structure, which DFT may not use (10 atoms): 14 s on 4 vCPUs (AMD EPYC).", "r²SCAN+rVV10 single point, 4 runs (10 atoms): from 10 s (48 k-points) to 32 s (192 k-points) on 4 vCPUs, summing to 97 s.", "r²SCAN+rVV10 relaxation (10 atoms, 60 k-points, 5 steps): 6 s on 16 vCPUs (AMD EPYC).", "r²SCAN+rVV10 single point with band energies (10 atoms, 80 k-points, bands at 96 k-points): 21 s on 16 vCPUs (Intel Xeon).", "r²SCAN+rVV10 single point with band energies (10 atoms, 80 k-points, bands at 4 k-points): 31 s on 4 vCPUs (Intel Xeon).", "r²SCAN+rVV10+SOC single point with band energies (10 atoms, 48 k-points, bands at 10 k-points): 40 s on 16 vCPUs (Intel Xeon).", "Together these used 27 vCPU-minutes."]}}